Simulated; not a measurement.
{"material": "WIr on AlN(0001)", "family": "contacts to nitride semiconductors", "design": {"semiconductor": "AlN", "face": "(0001)", "contact": "WIr"}, "name": "WIr on AlN(0001)", "semiconductor": "AlN", "semiconductor_face": "(0001)", "contact": "WIr", "contact_structure": "relaxed from COD 1523681", "contact_space_group": "Pmma", "spin": "none, so any magnetic order is left out", "terminating_element": null, "segregated_element": null, "method": "Periodic cells of alternating semiconductor and contact, each with two interfaces and its own orientation of the contact, which takes the strain. The learned potential PET-MAD chose each cell's endings and arrangement. Our DFT code then relaxed all but the semiconductor's middle in r²SCAN (PAW, 480 eV). A barrier joins r²SCAN's Fermi level to the bulk's HSE06 band edges through the electrostatic potential in that middle, with spin–orbit coupling in the valence edge. It is the named face's, and the interface energy is the mean of that face's and the opposite one's. The interface energy is against the bulk semiconductor and the strained contact, whose strain energy is the learned potential's, at the chemical potentials given, which are in the middle of any range that is left free, and against the pure element for any added atoms. That with no reservoir has each cell at the potentials that favour it least, of those that the two crystals allow. A relaxation has settled once its forces are under 0.12 eV/Å and the next step promises under 0.03 eV, or once they are under 0.35 eV/Å and two steps have gained under 0.03 eV.", "check_against_measurements": {"summary": "This method failed its comparison with measurements on such contacts. Against published electron barriers of 13 contacts on GaN and AlN, it was 1.16 eV off (root mean square), though studies of n-type and p-type layers differ by more than that among themselves. Within one study, the difference between two contacts was 1.00 eV off, which is worse than the 0.42 eV of predicting none. AlGaN₂, BN, most compounds and interface energies are unchecked. That comparison came before the search was made to favour stoichiometric faces, and a rerun of most of its cases was still worse than predicting none. The calculated gaps of GaN and AlN are 3.15 and 5.61 eV, against a measured 3.43 (Liu et al., MRS Proceedings) and 6.02 (Physical Review B 82, 075208, 2010). So these values are this method's, and aren't known to be a real contact's.", "properties": {}}, "notes": ["on this polar face the barrier is rough, as the potential's slope in the semiconductor's middle is followed in a straight line to the face", "every interface is clean and at 0 K; the search lets the outer 3 to 4 Å of each crystal mix, which for a reactive metal can take up most or all of the contact, as that may be only 11 Å thick", "the search is short and can miss the lowest arrangement, and the barriers have no image lowering or band bending", "the k-mesh is shifted to leave out the zone's centre, so states at a band's very edge aren't sampled; a negative barrier means that the Fermi level lies in the band, and its size is rough", "VASP supplied the band edges' small steps from the k-mesh to the true extrema, and the spin–orbit shift", "in choosing the cells, any more or less N than a stoichiometric face has was priced at whichever end of the semiconductor's range of chemical potentials favours it least", "the search could add or remove outer atoms, so the element that meets the contact needn't be the one that usually ends this face"], "electron_barrier_eV": 3.0, "hole_barrier_eV": 2.6, "hse06_band_gap_eV": 5.61, "interface_energy_J_per_m2": 2.71, "interface_energy_with_no_reservoir_J_per_m2": 2.93, "values_are": "means over the cells", "cells_without_a_result": 0, "barrier_standard_error_eV": 0.19, "barrier_standard_error_is": "from these cells' scatter", "chemical_potentials_against_the_elements_eV": {"Al": -1.63, "N": -1.63, "W": -0.3, "Ir": -0.3}, "cells": [{"contact_face": "(100)", "contact_strains_percent": [-2.8, -3.5], "area_angstrom2": 25.1, "formula": "Al27Ir14N27W10", "electron_barrier_eV": 3.35, "hole_barrier_eV": 2.26, "interface_energy_J_per_m2": 2.34, "rough_electron_barrier_at_the_opposite_face_eV": 1.93, "k_mesh": [6, 6, 1], "largest_force_eV_per_angstrom": 0.046, "relaxation_settled": true, "thickest_mixed_layer_angstrom": 0.0, "contact_atoms": 24, "contact_atoms_over_3.6_angstrom_from_the_semiconductors": 16, "structure_from_the_learned_potential": {"lattice_angstrom": [[0.0, 5.38, 0.0], [-4.659, -2.69, 0.0], [0.198, 1.742, 36.323]], "species": ["Ir", "Ir", "W", "W", "Ir", "Ir", "Ir", "W", "N", "N", "N", "Al", "Al", "Al", "N", "N", "N", "Al", "Al", "Al", "N", "N", "N", "Al", "Al", "Al", "N", "N", "N", "Al", "Al", "Al", "N", "N", "N", "Al", "Al", "Al", "N", "N", "N", "Al", "Al", "Al", "N", "N", "N", "Al", "Al", "Al", "N", "N", "N", "Al", "Al", "Al", "N", "N", "N", "Al", "Al", "Al", "Ir", "Ir", "Ir", "W", "W", "W", "Ir", "Ir", "Ir", "Ir", "W", "W", "W", "W", "Ir", "Ir"], "cartesian_positions_angstrom": [[-3.813, 2.179, -14.546], [-3.876, -0.522, -14.537], [-1.56, 3.577, -14.572], [-1.548, 0.853, -14.546], [-0.711, 4.961, -12.408], [-0.883, 2.272, -12.388], [-3.109, 0.787, -12.389], [-3.132, 3.578, -11.858], [-3.108, -0.085, -10.278], [-1.625, 2.716, -10.258], [-4.592, -2.648, -10.25], [-1.49, 4.514, -9.674], [-3.112, 1.716, -9.66], [-0.062, 1.822, -9.651], [-1.544, -0.892, -7.796], [-3.105, 1.776, -7.787], [-0.01, 1.802, -7.783], [-4.655, -2.69, -7.166], [-1.56, 2.693, -7.164], [-3.104, -0.007, -7.16], [-3.106, -0.004, -5.282], [0.001, -0.0, -5.285], [-1.556, 2.69, -5.284], [-0.002, 1.792, -4.67], [-1.552, 4.482, -4.669], [-3.106, 1.791, -4.67], [0.0, 1.793, -2.781], [-1.553, 4.483, -2.781], [-3.106, 1.793, -2.781], [-3.106, 0.0, -2.193], [0.0, 0.0, -2.193], [-1.553, 2.69, -2.193], [-3.106, 0.0, -0.294], [0.0, 0.0, -0.294], [-1.553, 2.69, -0.294], [0.0, 1.793, 0.294], [-1.553, 4.483, 0.294], [-3.106, 1.793, 0.294], [0.0, 1.793, 2.193], [-1.553, 4.483, 2.193], [-3.106, 1.793, 2.193], [-3.106, 0.0, 2.781], [0.0, 0.0, 2.781], [-1.553, 2.69, 2.781], [-3.106, 0.001, 4.688], [0.0, 0.0, 4.686], [-1.553, 2.69, 4.677], [-0.005, 1.795, 5.267], [-1.552, 4.478, 5.268], [-3.102, 1.798, 5.269], [-0.009, 1.798, 7.174], [-1.551, 4.474, 7.175], [-3.096, 1.803, 7.178], [-3.106, 0.002, 7.731], [-0.001, 0.002, 7.742], [-1.549, 2.693, 7.779], [-3.112, 0.004, 9.618], [-0.005, 0.002, 9.64], [-1.545, 2.692, 9.754], [-3.131, 1.778, 10.279], [-4.616, -0.914, 10.282], [-1.576, -0.854, 10.306], [-3.688, -1.436, 12.722], [-1.376, -0.09, 12.766], [-3.702, 1.255, 12.738], [-1.408, 2.606, 12.776], [-2.952, -0.104, 14.919], [-2.98, 2.583, 14.999], [-0.635, 1.258, 14.98], [-0.646, 3.937, 14.988], [-3.661, -1.444, 17.232], [-3.661, 1.24, 17.229], [-1.334, 2.594, 17.254], [-1.342, -0.093, 17.272], [-2.968, -0.103, 19.491], [-2.968, 2.586, 19.488], [-0.631, 1.249, 19.52], [-0.637, 3.939, 19.516]]}, "structure_relaxed_in_r2scan": {"lattice_angstrom": [[0.0, 5.38, 0.0], [-4.659, -2.69, 0.0], [0.125, 1.742, 36.325]], "species": ["Ir", "Ir", "W", "W", "Ir", "Ir", "Ir", "W", "N", "N", "N", "Al", "Al", "Al", "N", "N", "N", "Al", "Al", "Al", "N", "N", "N", "Al", "Al", "Al", "N", "N", "N", "Al", "Al", "Al", "N", "N", "N", "Al", "Al", "Al", "N", "N", "N", "Al", "Al", "Al", "N", "N", "N", "Al", "Al", "Al", "N", "N", "N", "Al", "Al", "Al", "N", "N", "N", "Al", "Al", "Al", "Ir", "Ir", "Ir", "W", "W", "W", "Ir", "Ir", "Ir", "Ir", "W", "W", "W", "W", "Ir", "Ir"], "cartesian_positions_angstrom": [[-3.83, 2.19, -14.483], [-3.871, -0.495, -14.498], [-1.559, 3.575, -14.556], [-1.555, 0.864, -14.521], [-0.735, 4.96, -12.386], [-0.878, 2.265, -12.371], [-3.095, 0.799, -12.357], [-3.166, 3.543, -11.918], [-3.108, -0.072, -10.241], [-1.616, 2.718, -10.234], [-4.604, -2.652, -10.217], [-1.502, 4.51, -9.667], [-3.11, 1.726, -9.661], [-0.059, 1.825, -9.655], [-1.548, -0.892, -7.768], [-3.106, 1.781, -7.764], [-0.008, 1.801, -7.762], [-4.656, -2.688, -7.172], [-1.559, 2.693, -7.168], [-3.106, -0.004, -7.165], [-3.106, -0.002, -5.272], [0.001, 0.001, -5.276], [-1.555, 2.691, -5.273], [-0.001, 1.793, -4.677], [-1.552, 4.483, -4.676], [-3.107, 1.793, -4.676], [0.0, 1.793, -2.781], [-1.553, 4.483, -2.781], [-3.106, 1.793, -2.781], [-3.106, 0.0, -2.193], [0.0, 0.0, -2.193], [-1.553, 2.69, -2.193], [-3.106, 0.0, -0.294], [0.0, 0.0, -0.294], [-1.553, 2.69, -0.294], [0.0, 1.793, 0.294], [-1.553, 4.483, 0.294], [-3.106, 1.793, 0.294], [0.0, 1.793, 2.193], [-1.553, 4.483, 2.193], [-3.106, 1.793, 2.193], [-3.106, 0.0, 2.781], [0.0, 0.0, 2.781], [-1.553, 2.69, 2.781], [-3.101, -0.001, 4.68], [0.005, -0.001, 4.679], [-1.548, 2.689, 4.669], [0.0, 1.794, 5.274], [-1.547, 4.476, 5.274], [-3.095, 1.796, 5.274], [-0.001, 1.796, 7.169], [-1.544, 4.469, 7.17], [-3.086, 1.8, 7.17], [-3.097, -0.001, 7.747], [0.009, -0.003, 7.752], [-1.54, 2.689, 7.802], [-3.1, 0.003, 9.619], [0.009, -0.004, 9.631], [-1.536, 2.69, 9.756], [-3.125, 1.774, 10.292], [-4.605, -0.92, 10.289], [-1.558, -0.849, 10.31], [-3.758, -1.436, 12.74], [-1.434, -0.085, 12.769], [-3.754, 1.29, 12.768], [-1.46, 2.617, 12.819], [-3.019, -0.09, 14.87], [-3.032, 2.59, 15.058], [-0.696, 1.257, 15.016], [-0.705, 3.965, 15.023], [-3.739, -1.426, 17.243], [-3.736, 1.246, 17.243], [-1.41, 2.607, 17.271], [-1.425, -0.08, 17.328], [-3.036, -0.086, 19.558], [-3.037, 2.605, 19.502], [-0.698, 1.261, 19.56], [-0.7, 3.952, 19.559]]}}, {"contact_face": "(001)", "contact_strains_percent": [4.6, -2.8], "area_angstrom2": 25.1, "formula": "Al27Ir13N27W11", "electron_barrier_eV": 2.95, "hole_barrier_eV": 2.65, "interface_energy_J_per_m2": 2.5, "rough_electron_barrier_at_the_opposite_face_eV": 2.81, "k_mesh": [6, 6, 1], "largest_force_eV_per_angstrom": 0.037, "relaxation_settled": true, "thickest_mixed_layer_angstrom": 0.0, "contact_atoms": 24, "contact_atoms_over_3.6_angstrom_from_the_semiconductors": 16, "structure_from_the_learned_potential": {"lattice_angstrom": [[0.0, 5.38, 0.0], [-4.659, -2.69, 0.0], [-0.448, 0.644, 37.107]], "species": ["W", "W", "Ir", "Ir", "Ir", "Ir", "W", "W", "N", "N", "N", "Al", "Al", "Al", "N", "N", "N", "Al", "Al", "Al", "N", "N", "N", "Al", "Al", "Al", "N", "N", "N", "Al", "Al", "Al", "N", "N", "N", "Al", "Al", "Al", "N", "N", "N", "Al", "Al", "Al", "N", "N", "N", "Al", "Al", "Al", "N", "N", "N", "Al", "Al", "Al", "N", "N", "N", "Al", "Al", "Al", "Ir", "W", "Ir", "Ir", "Ir", "Ir", "W", "W", "W", "W", "Ir", "Ir", "Ir", "Ir", "W", "W"], "cartesian_positions_angstrom": [[-1.322, 1.906, -15.191], [-3.655, 0.567, -15.196], [-1.335, 4.593, -14.531], [-3.634, 3.265, -14.511], [-2.479, 1.238, -12.867], [-0.154, 2.59, -12.868], [-0.148, 5.285, -12.235], [-2.442, 3.956, -12.065], [-3.038, -0.11, -10.276], [-1.611, 2.798, -10.276], [-0.012, 5.369, -10.23], [-3.073, 1.741, -9.742], [-0.025, 1.843, -9.742], [-1.533, 4.491, -9.512], [-0.012, 1.799, -7.826], [-3.106, 1.777, -7.826], [-1.544, 4.487, -7.685], [-4.636, -2.678, -7.169], [-3.126, 0.004, -7.166], [-1.559, 2.669, -7.166], [-3.116, 0.002, -5.278], [0.011, 0.005, -5.28], [-1.555, 2.679, -5.278], [-0.001, 1.792, -4.668], [-1.553, 4.482, -4.687], [-3.107, 1.792, -4.668], [0.0, 1.793, -2.781], [-1.553, 4.483, -2.781], [-3.106, 1.793, -2.781], [-3.106, 0.0, -2.193], [0.0, 0.0, -2.193], [-1.553, 2.69, -2.193], [-3.106, 0.0, -0.294], [0.0, 0.0, -0.294], [-1.553, 2.69, -0.294], [0.0, 1.793, 0.294], [-1.553, 4.483, 0.294], [-3.106, 1.793, 0.294], [0.0, 1.793, 2.193], [-1.553, 4.483, 2.193], [-3.106, 1.793, 2.193], [-3.106, 0.0, 2.781], [0.0, 0.0, 2.781], [-1.553, 2.69, 2.781], [-3.105, 0.002, 4.694], [0.002, 0.0, 4.694], [-1.556, 2.688, 4.677], [-0.008, 1.8, 5.26], [-1.552, 4.474, 5.26], [-3.1, 1.797, 5.274], [-0.017, 1.811, 7.168], [-1.547, 4.461, 7.167], [-3.094, 1.801, 7.2], [-0.013, 0.018, 7.719], [-3.098, -0.018, 7.719], [-1.549, 2.694, 7.788], [-3.071, -0.042, 9.599], [-0.02, 0.052, 9.598], [-1.567, 2.683, 9.844], [-3.203, 1.739, 10.154], [-1.502, -0.819, 10.352], [-4.566, -0.89, 10.351], [-4.093, 1.228, 12.416], [-1.743, 2.581, 12.415], [-1.755, -0.084, 12.972], [-4.055, -1.476, 12.973], [-2.923, 1.896, 14.713], [-0.612, 3.229, 14.722], [-2.929, -0.789, 15.397], [-0.592, 0.542, 15.396], [-1.761, 2.563, 17.09], [-4.09, 1.221, 17.119], [-4.09, -1.468, 17.792], [-1.759, -0.126, 17.794], [-0.597, 3.233, 19.502], [-2.927, 1.891, 19.502], [-0.594, 0.547, 20.205], [-2.922, -0.801, 20.191]]}, "structure_relaxed_in_r2scan": {"lattice_angstrom": [[0.0, 5.38, 0.0], [-4.659, -2.69, 0.0], [-0.437, 0.651, 37.139]], "species": ["W", "W", "Ir", "Ir", "Ir", "Ir", "W", "W", "N", "N", "N", "Al", "Al", "Al", "N", "N", "N", "Al", "Al", "Al", "N", "N", "N", "Al", "Al", "Al", "N", "N", "N", "Al", "Al", "Al", "N", "N", "N", "Al", "Al", "Al", "N", "N", "N", "Al", "Al", "Al", "N", "N", "N", "Al", "Al", "Al", "N", "N", "N", "Al", "Al", "Al", "N", "N", "N", "Al", "Al", "Al", "Ir", "W", "Ir", "Ir", "Ir", "Ir", "W", "W", "W", "W", "Ir", "Ir", "Ir", "Ir", "W", "W"], "cartesian_positions_angstrom": [[-1.342, 1.9, -15.208], [-3.675, 0.56, -15.221], [-1.355, 4.588, -14.518], [-3.669, 3.252, -14.515], [-2.51, 1.231, -12.876], [-0.181, 2.573, -12.88], [-0.172, 5.26, -12.219], [-2.466, 3.95, -12.097], [-3.042, -0.088, -10.234], [-1.597, 2.79, -10.233], [-0.009, 5.373, -10.222], [-3.064, 1.749, -9.734], [-0.018, 1.85, -9.735], [-1.538, 4.493, -9.528], [-0.01, 1.795, -7.799], [-3.109, 1.783, -7.799], [-1.541, 4.49, -7.678], [-4.638, -2.677, -7.166], [-3.123, 0.005, -7.173], [-1.557, 2.673, -7.173], [-3.114, 0.003, -5.272], [0.011, 0.007, -5.268], [-1.554, 2.682, -5.272], [-0.0, 1.795, -4.675], [-1.552, 4.484, -4.693], [-3.105, 1.792, -4.675], [0.0, 1.793, -2.781], [-1.553, 4.483, -2.781], [-3.106, 1.793, -2.781], [-3.106, 0.0, -2.193], [0.0, 0.0, -2.193], [-1.553, 2.69, -2.193], [-3.106, 0.0, -0.294], [0.0, 0.0, -0.294], [-1.553, 2.69, -0.294], [0.0, 1.793, 0.294], [-1.553, 4.483, 0.294], [-3.106, 1.793, 0.294], [0.0, 1.793, 2.193], [-1.553, 4.483, 2.193], [-3.106, 1.793, 2.193], [-3.106, 0.0, 2.781], [0.0, 0.0, 2.781], [-1.553, 2.69, 2.781], [-3.104, 0.002, 4.687], [0.003, 0.001, 4.687], [-1.556, 2.688, 4.67], [-0.008, 1.801, 5.267], [-1.55, 4.473, 5.267], [-3.099, 1.797, 5.279], [-0.017, 1.811, 7.162], [-1.546, 4.459, 7.162], [-3.094, 1.8, 7.19], [-0.011, 0.018, 7.734], [-3.096, -0.019, 7.734], [-1.55, 2.691, 7.816], [-3.063, -0.042, 9.595], [-0.015, 0.058, 9.595], [-1.565, 2.683, 9.831], [-3.208, 1.734, 10.185], [-1.495, -0.819, 10.353], [-4.563, -0.885, 10.35], [-4.099, 1.219, 12.435], [-1.769, 2.564, 12.49], [-1.784, -0.142, 12.982], [-4.118, -1.476, 12.973], [-2.953, 1.881, 14.712], [-0.606, 3.229, 14.731], [-2.931, -0.836, 15.434], [-0.635, 0.56, 15.436], [-1.781, 2.554, 17.104], [-4.112, 1.212, 17.136], [-4.109, -1.481, 17.819], [-1.782, -0.134, 17.819], [-0.615, 3.225, 19.524], [-2.946, 1.885, 19.525], [-0.619, 0.538, 20.219], [-2.94, -0.805, 20.229]]}}, {"contact_face": "(110)", "contact_strains_percent": [2.6, -3.5], "area_angstrom2": 50.1, "formula": "Al54Ir25N54W23", "electron_barrier_eV": 2.71, "hole_barrier_eV": 2.9, "interface_energy_J_per_m2": 3.28, "rough_electron_barrier_at_the_opposite_face_eV": 3.29, "k_mesh": [6, 4, 1], "largest_force_eV_per_angstrom": 0.053, "relaxation_settled": true, "thickest_mixed_layer_angstrom": 0.0, "contact_atoms": 48, "contact_atoms_over_3.6_angstrom_from_the_semiconductors": 33, "structure_from_the_learned_potential": {"lattice_angstrom": [[0.0, 5.38, 0.0], [-9.318, 0.0, 0.0], [-2.862, -2.603, 37.294]], "species": ["Ir", "W", "Ir", "W", "W", "Ir", "Ir", "W", "W", "Ir", "Ir", "W", "N", "N", "N", "N", "N", "N", "Al", "Al", "Al", "Al", "Al", "Al", "N", "N", "N", "N", "N", "N", "Al", "Al", "Al", "Al", "Al", "Al", "N", "N", "N", "N", "N", "N", "Al", "Al", "Al", "Al", "Al", "Al", "N", "N", "N", "N", "N", "N", "Al", "Al", "Al", "Al", "Al", "Al", "N", "N", "N", "N", "N", "N", "Al", "Al", "Al", "Al", "Al", "Al", "N", "N", "N", "N", "N", "N", "Al", "Al", "Al", "Al", "Al", "Al", "N", "N", "N", "N", "N", "N", "Al", "Al", "Al", "Al", "Al", "Al", "N", "N", "N", "N", "N", "N", "Al", "Al", "Al", "Al", "Al", "Al", "N", "N", "N", "N", "N", "N", "Al", "Al", "Al", "Al", "Al", "Al", "Ir", "Ir", "Ir", "W", "Ir", "W", "W", "Ir", "W", "Ir", "W", "Ir", "W", "W", "Ir", "Ir", "Ir", "Ir", "W", "W", "W", "W", "Ir", "Ir", "Ir", "Ir", "W", "W", "W", "W", "Ir", "Ir", "Ir", "Ir", "W", "W"], "cartesian_positions_angstrom": [[-0.731, 4.178, -14.503], [-0.083, 1.585, -14.446], [-5.463, 4.171, -14.373], [-4.762, 1.43, -14.384], [-3.081, 3.406, -13.325], [-2.406, 0.635, -13.27], [-7.125, 0.615, -13.168], [-7.724, 3.245, -12.942], [-0.057, 5.353, -12.193], [-0.962, 2.833, -12.157], [-5.271, 2.734, -12.101], [-4.706, -0.004, -12.048], [-7.73, 2.716, -10.39], [-3.249, 5.355, -10.312], [-6.077, 5.371, -10.251], [-0.001, 0.023, -10.225], [-1.555, 2.663, -10.192], [-4.689, 2.672, -10.095], [-7.668, 4.473, -9.752], [-1.649, 4.487, -9.724], [-3.127, 1.749, -9.692], [-9.266, 1.854, -9.674], [-6.246, 1.758, -9.654], [-4.665, 4.433, -9.492], [-7.749, 4.485, -7.83], [-1.572, 4.497, -7.818], [-3.103, 1.78, -7.782], [-9.299, 1.808, -7.789], [-6.235, 1.783, -7.752], [-4.655, 4.468, -7.656], [-9.314, -0.0, -7.222], [-1.554, 2.696, -7.201], [-7.763, 2.705, -7.169], [-4.662, 2.656, -7.148], [-6.228, -0.001, -7.147], [-3.095, 0.006, -7.141], [-6.223, 5.378, -5.261], [-7.768, 2.697, -5.276], [-3.096, 5.38, -5.258], [-4.658, 2.675, -5.259], [0.0, -0.001, -5.308], [-1.552, 2.693, -5.295], [-7.773, 4.485, -4.674], [-0.002, 1.791, -4.69], [-4.659, 4.479, -4.681], [-6.217, 1.792, -4.672], [-1.545, 4.481, -4.68], [-3.1, 1.793, -4.672], [-7.765, 4.483, -2.781], [0.0, 1.793, -2.781], [-4.659, 4.483, -2.781], [-6.212, 1.793, -2.781], [-1.553, 4.483, -2.781], [-3.106, 1.793, -2.781], [-6.212, 5.38, -2.193], [-7.765, 2.69, -2.193], [-3.106, 5.38, -2.193], [-4.659, 2.69, -2.193], [0.0, 0.0, -2.193], [-1.553, 2.69, -2.193], [-6.212, 5.38, -0.294], [-7.765, 2.69, -0.294], [-3.106, 5.38, -0.294], [-4.659, 2.69, -0.294], [0.0, 0.0, -0.294], [-1.553, 2.69, -0.294], [-7.765, 4.483, 0.294], [0.0, 1.793, 0.294], [-4.659, 4.483, 0.294], [-6.212, 1.793, 0.294], [-1.553, 4.483, 0.294], [-3.106, 1.793, 0.294], [-7.765, 4.483, 2.193], [0.0, 1.793, 2.193], [-4.659, 4.483, 2.193], [-6.212, 1.793, 2.193], [-1.553, 4.483, 2.193], [-3.106, 1.793, 2.193], [-6.212, 5.38, 2.781], [-7.765, 2.69, 2.781], [-3.106, 5.38, 2.781], [-4.659, 2.69, 2.781], [0.0, 0.0, 2.781], [-1.553, 2.69, 2.781], [-6.212, 5.379, 4.679], [-7.773, 2.685, 4.686], [-3.098, 5.38, 4.692], [-4.653, 2.688, 4.687], [-0.008, 0.002, 4.7], [-1.551, 2.696, 4.692], [-7.767, 4.481, 5.248], [-0.009, 1.796, 5.276], [-4.655, 4.487, 5.251], [-6.213, 1.795, 5.251], [-1.556, 4.479, 5.288], [-3.096, 1.793, 5.265], [-7.764, 4.478, 7.147], [-4.654, 4.494, 7.15], [-6.212, 1.802, 7.153], [-3.084, 1.796, 7.182], [-0.018, 1.794, 7.212], [-1.558, 4.472, 7.24], [-6.215, 0.004, 7.701], [-4.647, 2.699, 7.705], [-9.293, 5.368, 7.74], [-7.763, 2.696, 7.731], [-3.129, 0.014, 7.763], [-1.564, 2.68, 7.809], [-4.62, 2.699, 9.585], [-6.231, 0.005, 9.595], [-9.246, 5.339, 9.662], [-7.775, 2.672, 9.635], [-3.154, 0.02, 9.69], [-1.57, 2.691, 9.882], [-6.184, 1.811, 10.184], [-1.57, 4.581, 10.209], [-9.247, 1.736, 10.274], [-4.719, 4.452, 10.258], [-7.67, 4.421, 10.358], [-3.236, 1.762, 10.439], [-0.591, 0.221, 12.324], [-5.982, 3.197, 12.334], [-5.448, 0.501, 12.371], [-1.379, 2.91, 12.376], [-3.614, 2.312, 13.208], [-3.042, 5.094, 13.37], [-7.656, 4.819, 13.411], [-8.289, 2.185, 13.399], [-1.308, 1.416, 14.596], [-0.652, 4.097, 14.607], [-5.991, 1.589, 14.664], [-5.27, 4.215, 14.683], [-7.635, 3.41, 15.794], [-2.955, 3.433, 15.727], [-8.288, 0.709, 15.765], [-3.656, 0.75, 15.753], [-0.641, 2.644, 16.981], [-5.29, 2.67, 16.992], [-1.318, 5.34, 16.987], [-5.982, 5.366, 17.001], [-7.618, 1.912, 18.154], [-2.947, 1.929, 18.122], [-8.303, 4.603, 18.164], [-3.632, 4.602, 18.126], [-0.634, 1.15, 19.358], [-5.289, 1.147, 19.342], [-1.304, 3.838, 19.367], [-5.982, 3.843, 19.345], [-7.622, 0.394, 20.525], [-2.938, 0.386, 20.477], [-8.306, 3.085, 20.526], [-3.623, 3.099, 20.497], [-0.622, 5.025, 21.764], [-5.295, 5.006, 21.7], [-1.308, 2.341, 21.759], [-5.976, 2.33, 21.686]]}, "structure_relaxed_in_r2scan": {"lattice_angstrom": [[0.0, 5.38, 0.0], [-9.318, 0.0, 0.0], [-2.914, -2.593, 37.286]], "species": ["Ir", "W", "Ir", "W", "W", "Ir", "Ir", "W", "W", "Ir", "Ir", "W", "N", "N", "N", "N", "N", "N", "Al", "Al", "Al", "Al", "Al", "Al", "N", "N", "N", "N", "N", "N", "Al", "Al", "Al", "Al", "Al", "Al", "N", "N", "N", "N", "N", "N", "Al", "Al", "Al", "Al", "Al", "Al", "N", "N", "N", "N", "N", "N", "Al", "Al", "Al", "Al", "Al", "Al", "N", "N", "N", "N", "N", "N", "Al", "Al", "Al", "Al", "Al", "Al", "N", "N", "N", "N", "N", "N", "Al", "Al", "Al", "Al", "Al", "Al", "N", "N", "N", "N", "N", "N", "Al", "Al", "Al", "Al", "Al", "Al", "N", "N", "N", "N", "N", "N", "Al", "Al", "Al", "Al", "Al", "Al", "N", "N", "N", "N", "N", "N", "Al", "Al", "Al", "Al", "Al", "Al", "Ir", "Ir", "Ir", "W", "Ir", "W", "W", "Ir", "W", "Ir", "W", "Ir", "W", "W", "Ir", "Ir", "Ir", "Ir", "W", "W", "W", "W", "Ir", "Ir", "Ir", "Ir", "W", "W", "W", "W", "Ir", "Ir", "Ir", "Ir", "W", "W"], "cartesian_positions_angstrom": [[-0.724, 4.214, -14.519], [-0.083, 1.628, -14.42], [-5.432, 4.231, -14.391], [-4.738, 1.49, -14.367], [-3.064, 3.432, -13.335], [-2.406, 0.642, -13.306], [-7.109, 0.667, -13.234], [-7.692, 3.304, -13.096], [-0.047, 5.358, -12.222], [-0.92, 2.864, -12.154], [-5.277, 2.788, -12.12], [-4.732, 0.052, -12.054], [-7.733, 2.716, -10.288], [-3.249, 5.366, -10.272], [-6.078, 5.371, -10.226], [-0.004, 0.029, -10.249], [-1.547, 2.673, -10.185], [-4.682, 2.67, -10.115], [-7.674, 4.478, -9.743], [-1.642, 4.497, -9.731], [-3.123, 1.758, -9.688], [-9.266, 1.85, -9.666], [-6.236, 1.761, -9.656], [-4.66, 4.431, -9.498], [-7.757, 4.496, -7.806], [-1.567, 4.499, -7.806], [-3.103, 1.786, -7.763], [-9.307, 1.803, -7.77], [-6.226, 1.784, -7.737], [-4.657, 4.463, -7.647], [-9.317, 0.002, -7.209], [-1.554, 2.7, -7.2], [-7.762, 2.706, -7.179], [-4.661, 2.656, -7.143], [-6.228, 0.0, -7.149], [-3.095, 0.006, -7.149], [-6.221, 5.378, -5.253], [-7.767, 2.698, -5.274], [-3.097, 5.381, -5.255], [-4.659, 2.676, -5.249], [-0.002, 0.0, -5.292], [-1.552, 2.695, -5.286], [-7.772, 4.485, -4.68], [-0.001, 1.794, -4.694], [-4.659, 4.48, -4.686], [-6.218, 1.792, -4.678], [-1.547, 4.482, -4.684], [-3.099, 1.794, -4.678], [-7.765, 4.483, -2.781], [0.0, 1.793, -2.781], [-4.659, 4.483, -2.781], [-6.212, 1.793, -2.781], [-1.553, 4.483, -2.781], [-3.106, 1.793, -2.781], [-6.212, 5.38, -2.193], [-7.765, 2.69, -2.193], [-3.106, 5.38, -2.193], [-4.659, 2.69, -2.193], [0.0, 0.0, -2.193], [-1.553, 2.69, -2.193], [-6.212, 5.38, -0.294], [-7.765, 2.69, -0.294], [-3.106, 5.38, -0.294], [-4.659, 2.69, -0.294], [0.0, 0.0, -0.294], [-1.553, 2.69, -0.294], [-7.765, 4.483, 0.294], [0.0, 1.793, 0.294], [-4.659, 4.483, 0.294], [-6.212, 1.793, 0.294], [-1.553, 4.483, 0.294], [-3.106, 1.793, 0.294], [-7.765, 4.483, 2.193], [0.0, 1.793, 2.193], [-4.659, 4.483, 2.193], [-6.212, 1.793, 2.193], [-1.553, 4.483, 2.193], [-3.106, 1.793, 2.193], [-6.212, 5.38, 2.781], [-7.765, 2.69, 2.781], [-3.106, 5.38, 2.781], [-4.659, 2.69, 2.781], [0.0, 0.0, 2.781], [-1.553, 2.69, 2.781], [-6.206, 5.382, 4.674], [-7.767, 2.684, 4.679], [-3.097, 5.384, 4.687], [-4.65, 2.691, 4.685], [-0.005, 0.002, 4.693], [-1.551, 2.696, 4.684], [-7.76, 4.48, 5.247], [-0.007, 1.799, 5.276], [-4.651, 4.489, 5.261], [-6.208, 1.796, 5.26], [-1.555, 4.478, 5.289], [-3.093, 1.796, 5.276], [-7.751, 4.474, 7.131], [-4.65, 4.496, 7.154], [-6.205, 1.803, 7.156], [-3.079, 1.799, 7.185], [-0.017, 1.801, 7.191], [-1.557, 4.473, 7.216], [-6.212, 0.002, 7.724], [-4.64, 2.702, 7.733], [-9.286, 5.368, 7.723], [-7.763, 2.694, 7.747], [-3.119, 0.014, 7.783], [-1.556, 2.689, 7.834], [-4.616, 2.704, 9.606], [-6.232, -0.002, 9.608], [-9.233, 5.333, 9.594], [-7.782, 2.66, 9.638], [-3.136, 0.018, 9.691], [-1.559, 2.709, 9.871], [-6.182, 1.805, 10.195], [-1.533, 4.6, 10.226], [-9.261, 1.704, 10.276], [-4.705, 4.47, 10.287], [-7.7, 4.418, 10.35], [-3.213, 1.764, 10.444], [-0.624, 0.22, 12.386], [-6.03, 3.143, 12.375], [-5.434, 0.451, 12.428], [-1.361, 2.869, 12.406], [-3.633, 2.32, 13.224], [-3.073, 5.061, 13.466], [-7.679, 4.77, 13.406], [-8.309, 2.174, 13.446], [-1.367, 1.404, 14.634], [-0.675, 4.058, 14.622], [-5.989, 1.563, 14.702], [-5.287, 4.163, 14.69], [-7.663, 3.377, 15.803], [-2.973, 3.376, 15.774], [-8.32, 0.675, 15.774], [-3.696, 0.702, 15.797], [-0.666, 2.637, 16.99], [-5.319, 2.654, 17.01], [-1.347, 5.337, 16.998], [-6.032, 5.325, 17.007], [-7.65, 1.889, 18.158], [-2.982, 1.93, 18.164], [-8.339, 4.599, 18.165], [-3.673, 4.594, 18.132], [-0.666, 1.149, 19.352], [-5.324, 1.154, 19.337], [-1.348, 3.842, 19.345], [-6.022, 3.871, 19.337], [-7.658, 0.406, 20.508], [-2.974, 0.35, 20.479], [-8.344, 3.099, 20.522], [-3.675, 3.112, 20.496], [-0.661, 5.057, 21.74], [-5.33, 5.046, 21.701], [-1.368, 2.378, 21.717], [-6.026, 2.35, 21.687]]}}], "notes_on_the_results": {"notes": ["the search could add or remove atoms at the chemical potentials given, as if from a reservoir, and the interface energy includes what that gained; had the two crystals been their only source, with pure elements left over, the same cells would give 2.93 J/m², or less if those elements reacted in turn"]}, "run_times": ["structure search with the learned potential PET-MAD, 4 runs (78 to 156 atoms): 335 to 516 s each on 16 vCPUs (Intel Xeon).", "r²SCAN relaxation in our DFT code, 3 runs (78 to 156 atoms): 155 to 412 s each on 16 vCPUs (Intel Xeon).", "r²SCAN single point in our DFT code (78 atoms): 373 s on 16 vCPUs (Intel Xeon).", "r²SCAN single point in our DFT code, 2 runs (78 to 156 atoms): 188 to 235 s each on 16 vCPUs (Intel Xeon)."]}